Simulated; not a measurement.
{"step": "Mo((CH3)3CN)2(N(CH3)2)N* + H* → Mo((CH3)3CN)2N* + HN(CH3)2*", "face": "β-Mo₂N(001)", "about": "Part of a network of reactions for the thermal atomic layer deposition of Mo2N on itself. The slab was cut from the crystal at rev-vdW-DF2's lattice (a = 4.244, c = 7.987 Å), and is 10.3 Å thick, with its lowest 67% of atoms held and Mo and N outermost. In rev-vdW-DF2 it had the lowest surface energy of 12 endings with the film's own formula, of 8 low-index faces that aren't polar, each in its smallest cell. In rev-vdW-DF2's tests of this slab with Cl, CO and an adatom, a finer k-mesh than the energies' moved an energy of adsorption by up to 0.03 eV (1.3%), a wider cell (where the site was the same) by 0.01 eV (0.4%), and more held layers by 0.01 eV (0.6%), where the percentages are of those energies' mean size. In rev-vdW-DF2 3.5% of the bulk crystal's phonon modes are imaginary, down to 125i cm⁻¹, so it may distort, though this slab didn't. By that functional's static energies this ending would take up more N wherever the film is stable, so a lone fragment here binds to a face that would probably be partly covered. Vibrations are taken on a rigid slab, so by the reduced mass the stretch of a bond to one of its N, other than H's, can be a quarter or more too low. The film is taken to be this form of the crystal, though it may grow in another, or be amorphous.", "method": "Plane-wave PAW DFT in our DFT code. rev-vdW-DF2 made the structures and vibrations, from starts that learned potentials proposed, and r²SCAN+rVV10, optB88-vdW and RPBE are single points on those structures. optB88-vdW is close kin to rev-vdW-DF2, so their agreement shows little, and RPBE has no dispersion, so it binds large fragments too weakly. A star marks what is adsorbed. Each fragment is alone in its cell on a clean face, where a film that grows is crowded and rough. Energies are electronic, with no zero-point energy unless they say so. The slab is Mo108N54, with its lowest 108 atoms held, in a cell of 1.62 nm² by 27.5 Å, with a dipole correction. Its k-mesh is 2×2 shifted for structures and 2×2 shifted for energies, which are extrapolated from a Gaussian smearing of 0.2 eV. Each energy had a search for lower electronic states. rev-vdW-DF2's also tested for a magnet, and the other methods have spin only where it found one. Wavenumbers are with the slab held still, so by the reduced mass the stretch of a bond to one of its atoms is too low, by up to about half where that atom is much the lighter. Reactants and products are each at their lowest found, and apart, from runs that aren't among those timed here. Atoms count as bonded within 1.22 times the sum of their covalent radii plus 0.1 Å, and hollows of different stacking aren't told apart.", "search": "The learned potential PET-MAD began 18 scans and 40 guesses with the bonds half made, and refined the lowest, which it also tried at 24 other places. Another learned potential climbed from 32 copies of the lowest tops. DFT tried 2 of the lowest paths, and a lower one may exist. Moves between sites and conformers are taken to be faster than the step. One calculator jumped between all these structures, which is the likely cause of any warning on its trajectory's energy.", "known_errors": ["Against 15 barriers of small molecules on Ru, Rh, Ir and NiAl, derived from measurements (three are those of functionals that match molecular beams, one of them RPBE), the mean absolute error was 0.41 eV (46% of the mean size) in rev-vdW-DF2, 0.50 (55%) in r²SCAN+rVV10, 0.35 (39%) in optB88-vdW and 0.16 (18%) in RPBE. On average rev-vdW-DF2 put the 7 from the gas 0.56 eV (77%) too low, the 5 splittings on the surface 0.29 eV (31%) too low and the 3 recombinations 0.28 eV (22%) too high. In rev-vdW-DF2, 29 differences between them of over 0.2 eV (0.87 on average) were 58% off, and 86% had the right sign. So rev-vdW-DF2 missed our pass mark (0.2 eV and 25%, with differences under 50% off and 85% right in sign). RPBE met it. Trends between faces are barely tested. No measured case had a halogen, a precursor or a large ligand, or was on Mo or a silicide.", "In all 26 whole reactions that were checked against tabulated enthalpies (of metal halides, carbonyls and RuO₄), all four methods put the way from the gaseous precursor to the film too far uphill, by a mean 1.6 to 1.9 eV a molecule (47% to 57% of the mean size). Their spread doesn't show this error, and how it's shared among the steps is unknown.", "A random 162 steps were searched again on PET-MAD alone, about three times as hard and from another seed. In rev-vdW-DF2 its top was over 0.1 eV lower (about 14% of a typical barrier) in 24, and that much higher in 11. Only 10 of the lower ones were converged saddles that lead to the products, and those were at most 0.5 eV lower.", "As a test of the program alone, VASP made r²SCAN+rVV10 single points on the same structures for 1099 steps of smaller fragments without spin. Its barriers differed from our DFT code's by a mean 0.004 eV (0.6% of their mean size), and by at most 0.03."], "outcome": "The top is a saddle that was converged on DFT's forces, with a negative curvature along its mode. DFT relaxations from its two sides gave the structures before and after it. Those could stop at 0.05 eV/Å, so either may be a shelf and no true minimum.", "top_above_the_reactants_eV": {"rev-vdW-DF2": 1.52, "r²SCAN+rVV10": 1.62, "optB88-vdW": 1.52, "RPBE": 1.4, "range": "0.22 eV, 15% of their mean size (0.10 eV without RPBE)"}, "reaction_energy_eV": {"rev-vdW-DF2": 0.47, "r²SCAN+rVV10": 0.51, "optB88-vdW": 0.48, "RPBE": -0.05, "range": "0.56 eV, 148% of their mean size (0.04 eV without RPBE)", "signs": "differ, but only by RPBE's"}, "rates": {"about": "By transition-state theory, at kT/h over the highest in free energy of the top and the two sides, with no tunnelling, diffusion or count of equivalent paths. Where two fragments meet, a constant is per site, and is to be multiplied by both coverages. The adsorbate's atoms vibrate harmonically on a rigid slab, with imaginary modes and those under 50 cm⁻¹ raised to that, which understates the entropy of what is loosely bound.", "°C": [200, 300, 400], "forward": {"rev-vdW-DF2_zero_point_change_to_the_top_eV": 0.04, "rev-vdW-DF2_prefactor_over_the_top_at_300_°C_per_s": "1.7e+13", "log10_rate_constant_per_s": {"rev-vdW-DF2": [-3.5, -0.5, 1.5], "r²SCAN+rVV10": [-4.5, -1.3, 0.9], "optB88-vdW": [-3.4, -0.5, 1.6], "RPBE": [-2.2, 0.5, 2.5], "range": [2.3, 1.8, 1.6], "range_without_RPBE": [1.1, 0.8, 0.7]}}, "backward": {"rev-vdW-DF2_zero_point_change_to_the_top_eV": -0.19, "rev-vdW-DF2_prefactor_over_the_top_at_300_°C_per_s": "9.2e+11", "log10_rate_constant_per_s": {"rev-vdW-DF2": [2.7, 4.4, 5.6], "r²SCAN+rVV10": [2.1, 3.9, 5.1], "optB88-vdW": [2.9, 4.5, 5.7], "RPBE": [-1.6, 0.8, 2.5], "range": [4.5, 3.7, 3.2], "range_without_RPBE": [0.8, 0.6, 0.6]}}}, "in_rev-vdW-DF2": {"apart": {"Mo((CH3)3CN)2(N(CH3)2)N*": "Mo to 4 Mo; N to 1 Mo (×4)", "H*": "H to 4 Mo", "Mo((CH3)3CN)2N*": "Mo to 4 Mo and 1 N; N to 1 Mo (×2); N to 2 Mo", "HN(CH3)2*": "N to 1 Mo"}, "along_the_path": {"before": {"eV_against_the_top_on_the_structures_mesh": -1.43, "parting_Mo1–N34_Å": 2.25, "forming_N34–H40_Å": 2.86, "bonded": "Mo to 4 Mo; N to 1 Mo (×4); H to 4 Mo"}, "top": {"eV_against_the_top_on_the_structures_mesh": 0.0, "parting_Mo1–N34_Å": 2.55, "forming_N34–H40_Å": 1.36, "bonded": "Mo to 4 Mo; N to 1 Mo (×4); H to 1 Mo"}, "after": {"eV_against_the_top_on_the_structures_mesh": -0.49, "parting_Mo1–N34_Å": 3.46, "forming_N34–H40_Å": 1.04, "bonded": "Mo to 4 Mo; N to 1 Mo (×4)"}}, "at_the_top": {"bonds_to_the_slab_Å": {"Mo1–Mo(s)": [2.71, 2.74, 2.75, 2.97], "N15–Mo(s)": [1.96], "N29–Mo(s)": [1.96], "N34–Mo(s)": [2.31], "N39–Mo(s)": [1.9], "H40–Mo(s)": [1.86]}, "own_bonds_Å": {"C2–C6": 1.54, "C6–C7": 1.54, "C6–C11": 1.54, "Mo1–N15": 2.02, "C6–N15": 1.47, "C16–C20": 1.54, "C20–C21": 1.54, "C20–C25": 1.54, "Mo1–N29": 2.03, "C20–N29": 1.47, "Mo1–N34": 2.55, "C30–N34": 1.47, "N34–C35": 1.48, "Mo1–N39": 1.86}, "bader_charge_e": -1.65, "bader_charges_e": {"Mo1": 1.37, "C2": 0.01, "C6": 0.38, "C7": 0.01, "C11": 0.01, "N15": -1.13, "C16": 0.01, "C20": 0.38, "C21": 0.01, "C25": 0.01, "N29": -1.12, "C30": 0.29, "N34": -1.01, "C35": 0.29, "N39": -1.02}, "work_function_eV": {"clean": 4.16, "with_it": 3.47}, "d_band_centre_of_the_bonded_atoms_when_clean_eV": -0.31, "largest_move_of_a_slab_atom_Å": 0.22, "wavenumbers_cm-1": "1114i 67 69 76 78 81 93 120 128 137 151 158 203 210 217 223 231 234 235 237 239 266 270 275 281 288 301 330 346 352 366 370 378 387 394 451 479 487 494 530 537 581 613 695 767 771 830 868 870 890 892 897 915 916 956 975 982 987 1007 1009 1014 1072 1103 1133 1147 1153 1177 1178 1189 1189 1194 1278 1282 1320 1324 1346 1350 1371 1396 1403 1404 1411 1414 1416 1420 1421 1424 1428 1432 1434 1439 1443 1448 1449 1455 1552 2750 2760 2816 2842 2871 2875 2933 2934 2960 2961 2962 2966 2967 2969 2999 3000 3001 3005 3016 3020 3021 3023 3058 3065", "structure_Å": "Mo1 0.00 0.00 1.73; C2 -0.81 4.05 3.13; H3 -0.48 4.78 3.88; H4 -1.79 3.65 3.44; H5 -0.93 4.57 2.16; C6 0.23 2.92 2.97; C7 1.61 3.55 2.70; H8 1.51 4.29 1.86; H9 1.97 4.13 3.56; H10 2.34 2.78 2.44; C11 0.33 2.12 4.28; H12 -0.62 1.61 4.49; H13 1.13 1.37 4.21; H14 0.56 2.78 5.14; N15 -0.13 2.02 1.88; C16 1.66 -3.56 2.65; H17 2.39 -2.79 2.37; H18 2.05 -4.13 3.51; H19 1.54 -4.31 1.83; C20 0.29 -2.93 2.97; C21 -0.74 -4.06 3.15; H22 -0.37 -4.80 3.88; H23 -0.90 -4.58 2.19; H24 -1.70 -3.68 3.51; C25 0.44 -2.13 4.27; H26 1.24 -1.38 4.17; H27 0.69 -2.79 5.12; H28 -0.50 -1.61 4.51; N29 -0.10 -2.02 1.88; C30 -3.06 1.16 2.71; H31 -2.63 2.06 2.26; H32 -4.17 1.20 2.64; H33 -2.80 1.15 3.78; N34 -2.53 -0.04 2.05; C35 -2.96 -1.23 2.80; H36 -2.56 -2.13 2.32; H37 -2.58 -1.18 3.84; H38 -4.07 -1.29 2.84; N39 1.86 0.01 1.77; H40 -3.50 -0.18 1.10; Mo(s) -2.22 0.00 -0.24; Mo(s) 1.97 0.01 -0.13; Mo(s) -0.13 2.06 -0.08; Mo(s) -0.12 -2.05 -0.08"}}, "notes": ["Whatever has over nine atoms other than H is in a wider cell than the rest. Each energy is taken against its own cell's clean slab."], "doubts": ["Some of these results are doubtful; see the notes after them."], "notes_on_the_results": {"doubts": ["Mo((CH3)3CN)2(N(CH3)2)N* had the program's warning on its electronic state: density in vacuum.", "Mo((CH3)3CN)2N* had the program's warning on its electronic state: density in vacuum.", "The top had the program's warning on its electronic state: density in vacuum."]}, "run_times": ["a search for a fragment's poses with the learned potential PET-MAD (201 atoms): 2,074 s on 16 vCPUs (Intel Xeon).", "a search for a step's saddles with the learned potential PET-MAD (202 atoms): 3,732 s on 16 vCPUs (AMD EPYC).", "rev-vdW-DF2 search for a saddle and its ends in our DFT code, with the learned potential PET-MAD choosing the steps (202 atoms): 4,457 s on 16 vCPUs (Intel Xeon).", "rev-vdW-DF2 relaxation of a slab in our DFT code (162 atoms): 446 s on 16 vCPUs (Intel Xeon).", "rev-vdW-DF2 single point on a slab in our DFT code, with a search for lower electronic states, 3 runs (162 to 202 atoms): 73 to 807 s each on 16 vCPUs (AMD EPYC, Intel Xeon).", "r²SCAN+rVV10 single point on a slab in our DFT code, with a search for lower electronic states, 2 runs (162 to 202 atoms): 229 to 292 s each on 16 vCPUs (AMD EPYC).", "optB88-vdW single point on a slab in our DFT code, with a search for lower electronic states, 2 runs (162 to 202 atoms): 88 to 200 s each on 16 vCPUs (Intel Xeon).", "RPBE single point on a slab in our DFT code, with a search for lower electronic states, 2 runs (162 to 202 atoms): 68 to 327 s each on 16 vCPUs (AMD EPYC, Intel Xeon).", "searches for saddles and their ends with a learned potential, and not DFT (202 atoms): 33 s on one shared H100.", "rev-vdW-DF2 force constants of an adsorbate by finite differences in our DFT code, 7 runs (202 atoms): 2,034 to 5,215 s each on 16 vCPUs (AMD EPYC, Intel Xeon)."]}